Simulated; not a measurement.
{"material": "amorphous Al₇₀Si₂₂Sr₈ oxide", "family": "silicate glasses and oxynitrides", "design": {"base": "Al", "second": "Sr", "second_percent": 8, "third": "Si", "third_percent": 22, "fourth": null, "fourth_percent": 0, "nitrogen": 0}, "nominal_atomic_percent": {"Al": 27.24, "O": 61.09, "Si": 8.56, "Sr": 3.11}, "method": "One cell of this glass, which learned potentials quenched from the melt and DFT then relaxed. One cell's values scatter about the glass's. Springs kept the hot anions from pairing. So fast a quench leaves more disorder than a real glass has, and the composition may really crystallise or unmix. VASP then calculated the cells in r²SCAN+rVV10 at one k-point, without spin. A cell counts as relaxed if no force is over 0.15 eV/Å. A learned potential proposes how the ions follow a strain or a field, and directions in which it slides are pinned. That can leave one cell's modulus a fifth too high. The moduli are Voigt's averages, an upper bound. Neighbours are counted within 1.32 times the cation's usual distance to its three nearest anions, and their means are over the cations. The mean bond length averages each kind of bond's median. The formation energy is from the elements' crystals and molecules, whose runs had their own cutoff and k-meshes, with no correction. The electrons' responses are plain r²SCAN's. The spectrum is of independent electrons on a finer mesh, with the empty bands raised by HSE06's shift. Tauc's line is fitted where α is 30,000 to 200,000 per cm, and no gap is given where it ends well below the cells' lowest transitions. The index is at 633 nm, from ε∞ in a finite field, with that spectrum's dispersion.", "check_against_measurements": {"summary": "Against measurements on dense films and bulk glasses of oxides and oxynitrides, this method's mean error, and its root-mean-square error in a change, were: density 1% low and 5% (45 cases); Young's modulus 18% low and 21% (29 cases); index 1% high and 3% (34 cases); dielectric constant κ 3% low and 37% (76 cases); Tauc gap 13% low and 23% (31 cases, and 1 with no value). Over amorphous materials of all sorts, they were 1% high and 2% for 50 bond lengths, and 1% high and 13% for 53 coordination numbers. No formation energy or thermal conductivity was compared.", "properties": {"density": {"bar": "met", "least_change_taken_as_resolved": "12%"}, "Young's modulus": {"bar": "missed, with an error in a change of 21% (23% among films), against a bar of 11% and 64% for predicting no change", "least_change_taken_as_resolved": "26%"}, "refractive index": {"bar": "missed, with an error in a change of 4.1% among films, against a bar of 3.5% and 19% for predicting no change", "least_change_taken_as_resolved": "7%"}, "dielectric constant κ": {"bar": "missed, with an error in a change of 37% (45% among films), against a bar of 15% and 90% for predicting no change", "least_change_taken_as_resolved": "45%"}, "Tauc gap": {"bar": "missed, with an error in a change of 23%, against a bar of 9% and 39% for predicting no change", "least_change_taken_as_resolved": "26%"}, "mean bond length": {"bar": "missed, with an error in a change of 2.7% among films, against a bar of 2% and 22% for predicting no change", "least_change_taken_as_resolved": "4%"}, "mean coordination number": {"bar": "missed, with an error in a change of 13% (15% among films), against a bar of 10% and 69% for predicting no change", "least_change_taken_as_resolved": "17%"}}}, "atoms_in_the_cell": {"Al": 28, "O": 63, "Si": 9, "Sr": 3}, "density_g_per_cm3": 2.862, "youngs_modulus_gpa": 101.632, "mean_coordination": 4.4, "mean_bond_length_angstrom": 1.851, "formation_energy_ev_per_atom": -3.18, "bulk_modulus_gpa": 70.187, "shear_modulus_gpa": 40.373, "failures": [], "structure_from_the_learned_potential": {"cubic_cell_side_angstrom": 10.981, "positions_angstrom": {"Al": [[2.323, 10.921, 3.188], [2.052, 0.346, 0.554], [0.807, 3.907, 3.808], [1.384, 0.552, 6.051], [2.981, 2.587, 4.693], [3.167, 1.993, 7.78], [3.356, 6.239, 0.179], [9.67, 4.855, 7.58], [3.075, 5.534, 5.62], [7.023, 4.808, 9.278], [10.636, 8.985, 5.617], [6.391, 6.512, 0.749], [6.128, 10.097, 4.579], [1.948, 4.949, 8.523], [0.76, 10.635, 8.374], [6.107, 3.49, 0.877], [5.938, 6.08, 6.62], [9.052, 0.002, 4.034], [1.896, 7.873, 7.058], [5.266, 7.715, 9.315], [0.074, 9.347, 2.418], [2.987, 9.075, 9.566], [3.274, 2.419, 1.938], [8.312, 8.38, 2.808], [3.187, 3.164, 10.266], [4.841, 9.084, 7.016], [5.643, 3.381, 6.439], [10.259, 4.555, 10.127]], "O": [[9.413, 0.71, 0.051], [0.214, 5.247, 2.921], [1.901, 2.716, 3.085], [2.942, 9.919, 0.051], [9.315, 6.024, 6.392], [6.409, 0.47, 9.59], [6.997, 6.827, 5.505], [6.054, 10.044, 6.297], [6.506, 3.11, 4.919], [8.986, 7.193, 3.947], [3.286, 8.754, 6.143], [7.213, 10.588, 0.856], [3.566, 7.442, 9.86], [1.003, 10.775, 1.967], [0.135, 7.712, 2.0], [9.137, 1.078, 5.401], [6.304, 2.102, 7.569], [2.396, 9.203, 3.548], [4.355, 3.356, 0.772], [8.237, 9.602, 9.384], [9.359, 9.534, 1.769], [7.081, 4.917, 0.968], [2.22, 3.215, 8.539], [8.902, 0.948, 2.601], [0.191, 5.119, 8.645], [4.35, 9.501, 8.587], [10.38, 5.542, 0.547], [10.573, 2.854, 10.228], [10.248, 0.726, 8.475], [0.597, 2.05, 5.907], [6.487, 4.703, 7.594], [1.555, 8.942, 8.506], [2.513, 0.741, 4.734], [10.166, 3.358, 4.315], [2.278, 2.133, 0.387], [3.94, 2.501, 6.288], [8.996, 8.644, 6.146], [6.487, 3.168, 10.047], [8.766, 4.835, 9.167], [4.278, 2.042, 9.221], [1.962, 6.126, 1.126], [3.423, 0.601, 2.01], [4.888, 8.943, 4.064], [5.949, 8.867, 10.475], [0.88, 0.316, 10.138], [2.211, 0.55, 7.624], [7.208, 7.617, 1.784], [2.449, 6.137, 7.259], [6.27, 6.302, 9.895], [2.108, 4.191, 5.053], [9.463, 3.281, 6.901], [10.508, 9.879, 4.071], [3.238, 6.801, 4.459], [5.884, 0.676, 3.912], [5.392, 7.454, 7.553], [0.317, 10.276, 6.603], [6.647, 2.668, 2.298], [7.733, 9.727, 3.894], [4.713, 6.685, 1.147], [0.747, 7.709, 5.827], [3.016, 4.93, 9.99], [4.321, 2.728, 3.489], [4.709, 4.996, 5.964]], "Si": [[0.463, 6.189, 1.625], [8.724, 0.03, 1.312], [10.028, 2.446, 5.665], [7.034, 10.054, 10.264], [8.57, 7.173, 5.552], [3.416, 8.373, 4.494], [10.491, 1.285, 9.982], [5.911, 2.256, 3.681], [5.917, 1.904, 9.096]], "Sr": [[4.812, 9.279, 1.582], [8.132, 10.9, 7.416], [8.611, 4.783, 2.984]]}}, "structure_relaxed_by_dft": {"cubic_cell_side_angstrom": 10.976, "positions_angstrom": {"Al": [[2.324, 10.918, 3.186], [2.054, 0.353, 0.557], [0.803, 3.903, 3.814], [1.39, 0.543, 6.051], [2.976, 2.581, 4.69], [3.167, 1.991, 7.776], [3.351, 6.237, 0.177], [9.669, 4.857, 7.58], [3.075, 5.525, 5.615], [7.02, 4.813, 9.271], [10.636, 8.981, 5.616], [6.386, 6.512, 0.758], [6.131, 10.088, 4.579], [1.952, 4.951, 8.518], [0.757, 10.626, 8.374], [6.107, 3.494, 0.877], [5.931, 6.075, 6.613], [9.049, 0.003, 4.035], [1.901, 7.869, 7.055], [5.258, 7.71, 9.31], [0.07, 9.345, 2.417], [2.986, 9.081, 9.563], [3.272, 2.426, 1.934], [8.298, 8.381, 2.802], [3.187, 3.167, 10.257], [4.844, 9.083, 7.015], [5.643, 3.381, 6.432], [10.249, 4.567, 10.123]], "O": [[9.403, 0.71, 0.048], [0.208, 5.247, 2.934], [1.897, 2.717, 3.082], [2.946, 9.923, 0.054], [9.313, 6.005, 6.369], [6.407, 0.481, 9.597], [6.991, 6.82, 5.497], [6.059, 10.038, 6.297], [6.509, 3.103, 4.913], [8.977, 7.191, 3.928], [3.29, 8.75, 6.142], [7.202, 10.584, 0.858], [3.556, 7.444, 9.858], [1.007, 10.765, 1.964], [0.157, 7.713, 1.996], [9.135, 1.074, 5.402], [6.304, 2.104, 7.563], [2.405, 9.203, 3.548], [4.356, 3.354, 0.77], [8.217, 9.591, 9.372], [9.353, 9.526, 1.765], [7.077, 4.921, 0.988], [2.225, 3.218, 8.53], [8.901, 0.945, 2.602], [0.195, 5.119, 8.64], [4.348, 9.498, 8.583], [10.366, 5.547, 0.553], [10.558, 2.863, 10.227], [10.238, 0.724, 8.472], [0.604, 2.042, 5.904], [6.48, 4.702, 7.592], [1.559, 8.939, 8.501], [2.516, 0.738, 4.734], [10.159, 3.348, 4.316], [2.278, 2.136, 0.383], [3.942, 2.492, 6.282], [8.999, 8.631, 6.138], [6.487, 3.18, 10.042], [8.759, 4.839, 9.16], [4.276, 2.046, 9.219], [1.958, 6.085, 1.119], [3.419, 0.609, 2.008], [4.899, 8.929, 4.062], [5.93, 8.864, 10.469], [0.879, 0.321, 10.137], [2.205, 0.552, 7.628], [7.179, 7.651, 1.771], [2.454, 6.132, 7.251], [6.261, 6.298, 9.897], [2.107, 4.184, 5.054], [9.463, 3.278, 6.909], [10.503, 9.874, 4.069], [3.249, 6.793, 4.457], [5.882, 0.669, 3.911], [5.386, 7.45, 7.549], [0.316, 10.27, 6.603], [6.644, 2.653, 2.287], [7.734, 9.723, 3.892], [4.705, 6.681, 1.146], [0.758, 7.711, 5.817], [3.034, 4.932, 9.975], [4.316, 2.722, 3.487], [4.707, 4.985, 5.957]], "Si": [[0.461, 6.181, 1.632], [8.715, 0.029, 1.309], [10.026, 2.441, 5.671], [7.018, 10.048, 10.26], [8.566, 7.162, 5.537], [3.422, 8.366, 4.494], [10.485, 1.29, 9.977], [5.908, 2.251, 3.674], [5.916, 1.912, 9.094]], "Sr": [[4.81, 9.276, 1.58], [8.123, 10.898, 7.416], [8.602, 4.757, 3.008]]}}, "run_times": ["melt and quench on the learned potential PET-MAD-S 1.6 (with VASP's single points, to correct its pressure), 6 runs (102 to 103 atoms): 4,556 to 8,077 s each on 4 vCPUs (AMD EPYC).", "r²SCAN+rVV10 relaxation in VASP, 6 runs (102 to 103 atoms): 168 to 432 s each on 16 vCPUs (AMD EPYC, Intel Xeon).", "r²SCAN response to a field in VASP, 4 runs (102 to 103 atoms): 568 to 1,043 s each on 16 vCPUs (AMD EPYC, Intel Xeon).", "r²SCAN+rVV10 force constants in VASP, 4 runs (102 to 103 atoms): 429 to 568 s each on 16 vCPUs (AMD EPYC, Intel Xeon).", "r²SCAN+rVV10 elastic constants in VASP, 5 runs (102 to 103 atoms): 813 to 1,144 s each on 16 vCPUs (AMD EPYC, Intel Xeon).", "HSE06 levels in VASP, 4 runs (102 to 103 atoms): 90 to 200 s each on 16 vCPUs (AMD EPYC, Intel Xeon).", "r²SCAN optical spectrum in VASP, 4 runs (102 to 103 atoms): 273 to 689 s each on 16 vCPUs (AMD EPYC, Intel Xeon).", "r²SCAN+rVV10 elastic constants in VASP, with no result: 760 s on 16 vCPUs (Intel Xeon)."]}